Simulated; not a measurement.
{"formula": "Ca4Si2O7F2", "space_group": "P2_1/c", "property": "point defect", "of": {"defect": "interstitial H"}, "method": {"name": "HSE06 supercell at one k-point, with the atoms held where r²SCAN left them after a search in PBEsol, and corrected for its size", "program": "VASP 6.6.1, with our DFT code for the band gap and the permittivities, and pydefect 0.10.1 for the correction", "known_error": "Hydrogen's levels were 0.09 eV from measured ones on average in eight semiconductors, though in wide gaps it came out deep where a shallow state is also seen."}, "notes": ["Charges from +1 to −1 were calculated, in a supercell of 120 atoms whose images lie 11.0 Å apart. There, at one mean-value k-point, away from Γ, VASP relaxed 13 defect structures with PBEsol, and then, with r²SCAN, the best at each charge that the defect held. A relaxation stops, often at its first step in the second functional, once it is predicted to gain under 4 meV more in the first or 8 meV in the second, and that gain is counted. One that runs out of steps may have up to 50 meV left. The size correction (after Kumagai and Oba) uses a static permittivity of 7.8 to 9.0 by axis.", "Only its likeliest places were calculated, so a lower one may have been missed. Only the nearest neighbours are listed, so longer bonds may be left out.", "The remaining notes are on the crystal's structure and ground state.", "The gap in r²SCAN is typically 20 to 30% too narrow, by our tests."], "caution": "Some of these results are doubtful; see the notes after them.", "values": {"host_band_gap_eV": 6.45, "stable_charges": [1, -1], "transition_levels": [{"charges": "+1/-1", "above_valence_band_eV": 4.25, "below_conduction_band_eV": 2.2}]}, "structure": {"cell": {"a": 7.524, "b": 10.527, "c": 10.88, "beta": 109.5}, "sites": [["Ca", "4e", 0.0296, 0.0847, 0.3159], ["Ca", "4e", 0.1639, 0.6326, 0.586], ["Ca", "4e", 0.3298, 0.1351, 0.9239], ["Ca", "4e", 0.4703, 0.5964, 0.2007], ["Si", "4e", 0.227, 0.194, 0.6326], ["Si", "4e", 0.3477, 0.6918, 0.8778], ["O", "4e", 0.0887, 0.2358, 0.4904], ["O", "4e", 0.2184, 0.0467, 0.67], ["O", "4e", 0.2291, 0.2187, 0.2559], ["O", "4e", 0.2209, 0.7195, 0.2599], ["O", "4e", 0.3024, 0.5447, 0.8374], ["O", "4e", 0.3612, 0.7324, 0.0242], ["O", "4e", 0.4363, 0.2292, 0.6209], ["F", "4e", 0.0748, -0.0005, 0.8968], ["F", "4e", 0.4274, 0.505, 0.6003]], "relaxed_in": "r²SCAN", "starting_structure": "a measured one from the Crystallography Open Database"}, "ground_state": {"method": "r²SCAN", "program": "our DFT code", "energy_above_hull_meV_per_atom": 0, "magnetic_order": "none"}, "notes_on_the_results": {"notes": ["VASP then ran HSE06 on three of the defect's structures and on the perfect cell, with the atoms held. Those are the states that were stable in r²SCAN or might become so, and the hybrid hasn't tested any other charge. The valence-band top is the perfect cell's highest level, moved by r²SCAN's step from its k-point to the true top, and the gap of 6.5 eV is HSE06's by our DFT code.", "As the Fermi level rises through the gap, the defect's charge goes from +1 to −1. (+1/−1) lies 4.25 eV above the valence-band top and 2.20 eV below the conduction-band bottom. It takes more than one electron at once (negative U), and there the charge 0 lies 1.09 eV higher.", "Counting from the valence-band top, the study from r²SCAN's energies, in the same gap, has (+1/−1) at 4.16 eV.", "At a charge of +1, it has 1 O at 0.99 Å. At a charge of −1, it has 1 Si at 1.63 Å.", "HSE06 often makes so wide a gap too narrow, by a few tenths of an eV or, in the widest, by over 2 eV, so levels may lie further from one edge or both than is given, and one just inside the true gap may be missed."]}, "run_times": {"this_property": ["Our DFT code, r²SCAN single point (60 atoms, 20 k-points): 13 s on 16 vCPUs (AMD EPYC).", "Our DFT code, HSE06 single point with band energies (60 atoms, 6 k-points, bands at 1 k-point): 3.2 min on 32 vCPUs (AMD EPYC).", "Our DFT code, r²SCAN single point with band energies (60 atoms, 24 k-points, bands at 4 k-points): 23 s on 16 vCPUs (AMD EPYC).", "Our DFT code, r²SCAN DFPT Γ-point phonons, permittivity and Born charges with their ground state (60 atoms, 20 k-points, further k-points of its own for the field's response): 6.3 min on 16 vCPUs (AMD EPYC).", "pydefect, finite-size charge corrections, 15 runs: 2 to 3 s each on 4 vCPUs, summing to 37 s.", "Its runs, timed or not, include those on the perfect crystal, and the semilocal search for the defect's structures."]}}